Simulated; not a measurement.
{"formula": "K3AcNp2Se6", "space_group": "C2/m", "property": "orbital make-up of the electronic states", "method": {"name": "r²SCAN+rVV10, with Löwdin's projections of the states", "program": "our DFT code", "known_error": "In our tests on 61 crystals, our DFT code and VASP agreed within 0.05 eV on a centre and 1 point on a share nine times in ten, but another choice of orbitals often changes a share by 10 to 60% of itself, and typically moves a centre by 0.1 eV, or by 0.3 for an early metal's d and 0.7 for a metal's p."}, "notes": ["Our DFT code projects the states on free atoms' orbitals, made orthogonal by Löwdin's method, and our own script averages over energy, so counts and shares are approximate.", "A shell's centre is the mean energy of the middle 80% of its filled states, over all its element's atoms, and its marks are the means around their 10% and 90% points. Its count includes its share of the bonds, so a formally empty shell has one too.", "Energies are from the valence-band top, and states are counted down to −12 eV, or −17 for K 3p, Ac 6d, Np 6d and Se 4p. A shell may have gaps between its marks, so its centre is a mean and needn't be a level. Weight in a distant band can pull a mark far out, and the centre too.", "In reality the 5f states of Np are much changed by spin–orbit coupling and by correlation, which are left out, so their figures are only a rough guide.", "The shares of the highest filled and the lowest empty state are means over any states that are degenerate with them. Those within 0.3 eV can differ, since a flatter band nearby can outweigh that state.", "The rest of the states lies in shells that aren't named, such as most elements' outer s, or in no orbital, as between the atoms. Most metals' empty p shells aren't projected on, so their neighbours' counts and shares take in part of that weight.", "The d shells of Ac and Np are wide enough to take in part of the neighbours' states, so their weight in the filled states can be too high.", "The f shell of Ac is empty in the free atom, so its count is mixed in from other states, and its weight in the filled states depends much on the projection.", "These states are calculated without spin–orbit coupling, which would split Se 4p.", "The remaining notes are on the crystal's structure and ground state.", "A partly filled 5f shell has several states in r²SCAN, and a calculation can end in one that is up to 0.1 eV per atom above the lowest, with another gap and another ranking of the magnetic orders.", "The ground state's moments on neptunium are the spins alone, without the orbital moments that spin–orbit coupling brings. The real moments on neptunium, and their order, may be quite different, or they may vanish.", "r²SCAN puts the filled 5f levels of neptunium too high and the empty ones too low, so the real gap may be much wider than r²SCAN's.", "With spin–orbit coupling a gap in r²SCAN+rVV10 is usually too narrow, so it needn't be nearer the real one than the gap without.", "r²SCAN+rVV10 can choose the wrong magnetic order, or give one to a crystal that really has none."], "structure": {"cell": {"a": 19.721, "b": 4.384, "c": 9.122, "beta": 106.2}, "sites": [["K", "2a", 0, 0, 0], ["K", "4i", 0.3344, 0, 0.6677], ["Ac", "2c", 0, 0, 0.5], ["Np", "4i", 0.3311, 0, 0.163], ["Se", "4i", 0.1635, 0, 0.6111], ["Se", "4i", 0.1753, 0, 0.0615], ["Se", "4i", 0.4888, 0, 0.2562]], "relaxed_in": "r²SCAN+rVV10", "starting_structure": "a calculated one from the Alexandria database"}, "values": {"filled_shells": {"K 3p": {"electrons_per_atom": 6.0, "centre_eV": -14.32, "lower_mark_eV": -14.4, "upper_mark_eV": -14.1}, "Ac 6d": {"electrons_per_atom": 1.8, "centre_eV": null, "lower_mark_eV": null, "upper_mark_eV": -2.2}, "Ac 5f": {"electrons_per_atom": 0.4, "centre_eV": -2.39, "lower_mark_eV": -3.5, "upper_mark_eV": -1.6}, "Np 6d": {"electrons_per_atom": 1.9, "centre_eV": null, "lower_mark_eV": null, "upper_mark_eV": -2.3}, "Np 5f": {"electrons_per_atom": 4.2, "centre_eV": -0.61, "lower_mark_eV": -1.8, "upper_mark_eV": -0.3}, "Se 4p": {"electrons_per_atom": 4.8, "centre_eV": -2.67, "lower_mark_eV": -3.7, "upper_mark_eV": -1.9}}, "shares_within_0.3_eV_of_the_valence_band_top_percent": {"Np 5f": 80, "Se 4p": 16, "Np 6d": 2, "Ac 6d": 1, "Ac 5f": 1, "the rest": 2}, "shares_within_0.3_eV_of_the_conduction_band_bottom_percent": {"Np 6d": 45, "Np 5f": 20, "Ac 6d": 15, "Se 4p": 7, "Ac 5f": 1, "the rest": 12}, "shares_of_the_highest_filled_state_percent": {"Np 5f": 73, "Se 4p": 25, "Ac 5f": 1, "Np 6d": 1, "the rest": 1}, "shares_of_the_lowest_empty_state_percent": {"Np 6d": 58, "Ac 6d": 19, "Se 4p": 7, "the rest": 15}, "other_spins_edge_below_the_valence_band_top_eV": 1.64, "other_spins_edge_above_the_conduction_band_bottom_eV": 0.32, "top_and_bottom_have_opposite_spins": false}, "ground_state": {"method": "r²SCAN+rVV10", "program": "our DFT code", "energy_above_hull_meV_per_atom": 7, "magnetic_order": "ferromagnetic"}, "notes_on_the_results": {"notes": ["Part of Ac 6d lies far down, among the s bands, which pull its lower mark down to −12.7 eV, and can pull its centre too, which comes out at −4.19 eV, so neither is given as a value.", "Part of Np 6d lies far down, among the s bands, which pull its lower mark down to −12.6 eV, and can pull its centre too, which comes out at −4.09 eV, so neither is given as a value.", "The highest energy at which K 3p holds most of the states is −14.11 eV, and the next band begins 0.85 eV above that."]}, "run_times": {"this_property": ["Our DFT code, r²SCAN+rVV10 single point with density of states (12 atoms, 196 k-points, 1,183-point k-mesh for the density of states, spin-polarised): 12 min on 16 vCPUs (Intel Xeon)."]}}